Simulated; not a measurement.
{"formula": "C10H6CdN10O6", "space_group": "C2/c", "property": "point defect", "of": {"defect": "N vacancy", "site": ["N", "8f", 0.0057, 0.4095, 0.4149]}, "method": {"name": "r²SCAN+rVV10 supercell at one k-point, searched from several starting structures in PBEsol, corrected for its size, and set against HSE06's band edges", "program": "VASP 6.6.1, with our DFT code for the band edges and the permittivity, and pydefect 0.10.1 for the correction", "known_error": "Seven anion vacancies' levels were 0.6 eV from measured ones on average; formation energies were 0.5 eV off for Schottky and Frenkel pairs, nearly all in halides, and a like calculation of neutral oxygen vacancies was 0.8 eV off."}, "notes": ["The remaining notes are on the crystal's structure and ground state.", "The gap in r²SCAN+rVV10 is typically 20 to 30% too narrow, by our tests."], "caution": "Some of these results are doubtful; see the notes after them.", "structure": {"cell": {"a": 17.902, "b": 6.243, "c": 13.828, "beta": 108.41}, "sites": [["Cd", "4e", 0, 0.2433, 0.25], ["C", "8f", 0.0528, 0.4576, 0.5846], ["C", "8f", 0.1138, 0.4141, 0.6814], ["C", "8f", 0.1661, 0.4839, 0.8508], ["C", "8f", 0.1748, 0.271, 0.6876], ["C", "8f", 0.227, 0.3406, 0.8561], ["O", "8f", 0.0043, 0.048, 0.6386], ["O", "8f", 0.098, 0.1852, 0.9747], ["O", "8f", 0.1131, 0.053, 0.3676], ["N", "8f", 0.0057, 0.4095, 0.4149], ["N", "8f", 0.0597, 0.3653, 0.5005], ["N", "8f", 0.0698, 0.0617, 0.9027], ["N", "8f", 0.1091, 0.4809, 0.2637], ["N", "8f", 0.2314, 0.2338, 0.7747], ["H", "8f", 0.1631, 0.4284, 0.4171], ["H", "8f", 0.1765, 0.1853, 0.6201], ["H", "8f", 0.2264, 0.1852, 0.0725]], "relaxed_in": "r²SCAN+rVV10", "starting_structure": "a measured one from the Crystallography Open Database"}, "values": {"stable_charges": null, "transition_levels": null, "formation_energy_with_fermi_level_at_valence_band_top_eV": null, "formation_energy_with_fermi_level_in_mid_gap_eV": null}, "ground_state": {"method": "r²SCAN+rVV10", "program": "our DFT code", "energy_above_hull_meV_per_atom": 535, "magnetic_order": "none"}, "notes_on_the_results": {"notes": ["Charges from +3 to −1 were calculated, in a supercell of 132 atoms whose images lie 9.5 Å apart. There, at one mean-value k-point, away from Γ, VASP relaxed 16 defect structures with PBEsol, and then, with r²SCAN+rVV10, the best at each charge that the defect held. A relaxation stops, often at its first step in the second functional, once it is predicted to gain under 4 meV more in the first or 8 meV in the second, and that gain is counted. One that runs out of steps may have up to 50 meV left. The size correction (after Kumagai and Oba) uses a static permittivity of 3.6 to 5.3 by axis. Of two sites it is on the one that is lowest at a charge of +1, by 1.32 eV in PBEsol. Its other charges were started only there, and on another site its levels may differ. Of the five sites that N has, only three were calculated.", "The band edges are HSE06's, by our DFT code, 2.9 eV apart. Aligned by the mean electrostatic potential, HSE06's valence-band top lies 0.80 eV below r²SCAN+rVV10's, and its conduction-band bottom 0.51 eV above r²SCAN+rVV10's, whose gap is 1.59 eV with the supercell's settings. Unless it is said below, a deep level stays put while those edges move, so its depth changes by that edge's shift.", "The defect's levels aren't settled, since at a charge of +3 a run didn't finish or didn't settle.", "The study goes on without counting those runs of the defect, so none of the numbers below is settled. That leaves no calculated state at a charge of +3, though one there may be stable. It may lie far lower, so any formation energy below may be far too high, and any charge beyond those that were calculated is a guess. As the Fermi level rises through the gap, the defect's charge goes from 0 to −1. (0/−1) lies 1.60 eV above the valence-band top and 1.31 eV below the conduction-band bottom. But one of the defect's orbitals is on the border between those that move with their band edge and those that don't, which leaves its donor level (between 2.57 and 2.91 eV below the conduction-band bottom) unsettled.", "At a charge of 0, with one unpaired electron and 55% of the atoms' spin on five C and two N, one N atom nearby moves 1.2 Å, into the empty site (so that the vacancy is then on that atom's site), and then has 2 C at 1.34 Å, while one other N atom moves 0.9 Å towards the site. At a charge of −1, one N atom nearby moves 1.1 Å, to lie between two empty sites, and then has 2 C at 1.35 Å, while one other N atom moves 0.8 Å towards the site.", "Formation energy, not settled: −0.36 eV with the Fermi level in mid-gap (−0.36 eV at the valence-band top and −1.67 eV at the conduction-band bottom), with a chemical potential, counted from the element at 0 K, of 0.00 eV for N, in equilibrium with elemental C, solid C₃H₃O₃N₃ from the Materials Project and solid NH₄CH₂O₂N from the Materials Project. By these energies the crystal can't form from H₂, N₂ and O₂ at 1000 K and 1 bar (−0.71 eV for H, −1.03 eV for N and −1.10 eV for O), so, of the growths that its competing phases allow, the one that needs the least of those gases is taken, whether or not it is the best. Where the energy is below zero, the defect would form until it had moved the Fermi level. These energies put the crystal 524 meV per atom above its competing phases of other formulas, so it is taken as level with them, which narrows the chemical potentials' range or fixes them.", "At a charge of −1 the defect can capture a hole from the valence-band top, which frees 1.60 eV. Its luminescence isn't settled, since its levels aren't, so these numbers are only for information. The atoms then move, by 4.7 amu^½ Å in mass-weighted distance, and give 0.43 eV to phonons, so the emission peaks at 1.17 eV. Of that relaxation, 0.14 eV is the correction for the cell's size, mostly for the ions' polarisation beyond it. The motion and its forces are only those within the cell. By the forces that set off that motion, the phonons' mean energy is 88 meV, and so the Huang–Rhys factor is 4.9. That makes the band 0.46 eV wide at half its height in the cold, and 0.47 eV at 300 K. The two states' parabolas cross 0.81 eV up, which is the classical barrier to capture without light. Any error in HSE06's gap passes into these energies.", "At a charge of +3 at least one starting structure didn't settle, or rearranged the whole cell, and is left out. It didn't settle on every site, so a lower one may have been missed.", "At a charge of 0 the vacancy has moved from the site that is named to a neighbouring one, which may be of another kind. Only the nearest neighbours are listed, so longer bonds may be left out."]}, "run_times": {"this_property": ["Our DFT code, r²SCAN single point, 2 runs (66 atoms): 10 s (16 k-points) and 20 s (60 k-points) on 16 vCPUs (AMD EPYC).", "Our DFT code, r²SCAN single point with band energies, 3 runs (66 atoms): from 22 s (30 k-points, bands at 4 k-points) to 33 s (16 k-points, bands at 52 k-points) on 16 vCPUs, summing to 80 s.", "Our DFT code, HSE06 single point with band energies (66 atoms, 16 k-points, bands at 1 k-point): 4.6 min on 32 vCPUs (Intel Xeon).", "Our DFT code, r²SCAN DFPT Γ-point phonons, permittivity and Born charges with their ground state (66 atoms, 24 k-points, further k-points of its own for the field's response): 4.9 min on 16 vCPUs (AMD EPYC).", "pydefect, finite-size charge corrections, 14 runs: 2 to 3 s each on 4 vCPUs, summing to 38 s.", "Its runs, timed or not, include those on the perfect crystal, and any on an element, but not those behind its hull of competing phases."]}}